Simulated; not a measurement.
{"formula": "SrPdAl3", "space_group": "Pnma", "property": "optical response and colour of a metal", "method": {"name": "r²SCAN", "program": "dft", "known_error": "In our tests on 21 metals, its reflectance near 633 nm missed the measured one by 4 percentage points in the median, but by 19 to 28 in copper, TiN and AuAl₂, and in an earlier test by 38 in VN."}, "notes": ["The spectrum is that of independent particles, without local fields or spin–orbit coupling. The free electrons' damping isn't calculated, but taken as 0.1 eV. The transitions between bands are smeared by 0.1 eV, and their lifetimes, which would smooth peaks and dips, are left out.", "A reflectance is a flat surface's at normal incidence, and the colour is that of its mirror reflection in daylight. They and ε are means over polarisations. The film is free-standing and has that mean ε, and the sunlight is AM1.5G. The sphere is far smaller than the wavelength, and a value for a range is a mean over photon energy. The dip is the lowest clear local minimum from 390 to 750 nm, and its place is only rough.", "The lowest plasmon is taken as the first energy at which ε₁ rises through zero with an ε₂ under 2, or under 5 if that zero is sharp. The strongest peak of energy loss can lie far higher. Over 8 eV ε₁ often grazes zero, so the plasmon can be many eV wide, and another zero could have counted. Its energy hasn't been tested against measurement."], "caution": "The crystal's structure or ground state is in some doubt; see the notes after the results.", "structure": {"cell": {"a": 8.435, "b": 4.28, "c": 11.359}, "sites": [["Sr", "4c", 0.1791, 0.25, 0.0086], ["Pd", "4c", 0.1114, 0.25, 0.3599], ["Al", "4c", 0.0555, 0.25, 0.5876], ["Al", "4c", 0.3521, 0.25, 0.7261], ["Al", "4c", 0.3844, 0.25, 0.2737]], "relaxed_in": "r²SCAN", "starting_structure": "a calculated one from the Alexandria database"}, "values": {"unscreened_plasma_energy_of_free_electrons_eV": 3.64, "least_unscreened_plasma_energy_over_polarisations_eV": 2.77, "polarisation_of_plasmon_and_onset": "along b", "lowest_plasmon_eV": 13.29, "interband_onset_eV": null, "reflectance_percent": {"450 nm": 55, "550 nm": 54, "633 nm": 53, "650 nm": 53}, "permittivity_at_633_nm": {"ε1": -1.6, "ε2": 18}, "dip_in_reflectance": {"wavelength_nm": 490, "reflectance_percent": 52}, "interband_ε2": {"0.5 eV": 64, "0.75 eV": 52, "1 eV": 36, "1.25 eV": 24, "1.5 eV": 20, "2 eV": 18, "3 eV": 13, "5 eV": 5.3}, "plasmonic_quality_−ε1/ε2_at_633_nm": 0.09, "colour_CIELAB": {"L*": 78, "a*": 0, "b*": 0, "C*": 0}, "sunlight_absorbed_by_an_opaque_piece_percent": 40, "daylight_through_a_10_nm_film_percent": 26, "width_of_hyperbolic_range_eV": 0.0, "absorption_of_a_small_sphere_in_water_um2_per_um3": {"400 to 700 nm": 16, "700 to 1350 nm": 6.4}, "mean_interband_ε2_from_800_to_2500_nm": 38}, "ground_state": {"method": "r²SCAN", "program": "dft", "energy_above_hull_meV_per_atom": 45, "magnetic_order": "none"}, "notes_on_the_results": {"notes": ["The free electrons' plasma energy is 3.64 eV (3.2 along a, 4.6 along b and 2.8 along c). The plasmon is given for light polarised along b, where the crystal conducts best. That polarisation's ε₁ first rises through zero at 1.93 eV, but with an ε₂ of 12 that is too damped to count as a plasmon. The lowest zero that is sharp, or has little loss, is the plasmon at 13.29 eV.", "For light polarised along b, the ε₂ of the transitions between bands is already over 1 at 0.3 eV, the lowest energy that is looked at, so no onset is given. A clear window, in which it stays under 1 just above the plasmon, is looked for only where the plasmon lies under 5 eV.", "At 633 nm, by axis, ε is −10 + 24i along a, 0.40 + 12i along b and 5.1 + 18i along c. Depending on the polarisation, it reflects 66% along a, 44% along b and 48% along c, a contrast of 21 points by the unrounded values.", "The absorption of a small sphere of it in water has no strong, clear peak between 0.5 and 5 eV, but rises to 105 μm² per μm³ by 5 eV. The sphere's plasmon needs ε₁ near −3.5 and a small ε₂.", "From 1.65 eV to 2.66 eV, ε₁ is negative for one polarisation and positive for another, and that is the widest of several such stretches. But to count as hyperbolic it has to be larger in size than ε₂ in both, and no such range is 0.05 eV wide. Within that stretch it comes nearest at 1.96 eV, where ε is −10 + 24i along a, 0.42 + 12i along b and 5.1 + 18i along c.", "The remaining notes are on the crystal's structure and ground state.", "Another structure of this formula, one built by analogy with a form of SrPdGa₃, in space group Cmcm, lies 32 meV per atom below the crystal."]}, "run_times": {"this_property": ["r²SCAN single point with independent-particle optics (20 atoms, 144 k-points, 72-point k-mesh for the optics, 233 bands, k·p interpolation between the k-points): 90 s on 16 vCPUs (Intel Xeon)."]}}